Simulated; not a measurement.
{"formula": "Y4GeSeS2", "space_group": "P2/m", "property": "electric field gradients and quadrupole couplings", "method": {"name": "r²SCAN", "program": "dft", "known_error": "In our tests on 74 crystals, 83 quadrupole couplings of various elements lay typically 10% from the measured ones, and within 25% four times in five, though small ones can be far off."}, "notes": ["The gradients are for atoms at rest. Vzz is the tensor's principal value of largest size. A coupling is the size of eQVzz/h, for the isotope's tabulated quadrupole moment Q (Stone, IAEA, INDC(NDS)-0833, 2021). A site's number counts its element's sites in the structure's order."], "caution": "Some of these results are doubtful; see the notes after them.", "values": {"sites": {"Y1": {"Vzz_1e21_V_per_m2": -3.75, "asymmetry": 0.03}, "Y2": {"Vzz_1e21_V_per_m2": 3.86, "asymmetry": 0.31}, "Ge": {"Vzz_1e21_V_per_m2": -0.5, "asymmetry": 0.95, "isotope": "73Ge", "quadrupole_coupling_size_MHz": 2.35, "highest_NQR_line_MHz": 0.362}, "Se": {"Vzz_1e21_V_per_m2": -2.67, "asymmetry": 0.92}, "S1": {"Vzz_1e21_V_per_m2": -1.46, "asymmetry": 0.42, "Vzz_axis": "along a", "isotope": "33S", "quadrupole_coupling_size_MHz": 2.46, "highest_NQR_line_MHz": 1.26}, "S2": {"Vzz_1e21_V_per_m2": -1.41, "asymmetry": 0.13, "Vzz_axis": "at 47° to its shortest bond (to Y)", "isotope": "33S", "quadrupole_coupling_size_MHz": 2.36, "highest_NQR_line_MHz": 1.18}}}, "structure": {"cell": {"a": 6.936, "b": 4.022, "c": 7, "beta": 109.43}, "sites": [["Y", "2m", 0.2581, 0, 0.763], ["Y", "2n", 0.2506, 0.5, 0.2429], ["Ge", "1a", 0, 0, 0], ["Se", "1f", 0, 0.5, 0.5], ["S", "1e", 0.5, 0.5, 0], ["S", "1g", 0.5, 0, 0.5]], "relaxed_in": "r²SCAN", "starting_structure": "a calculated one from the Alexandria database"}, "ground_state": {"method": "r²SCAN", "program": "dft", "energy_above_hull_meV_per_atom": 19, "magnetic_order": "none"}, "notes_on_the_results": {"notes": ["By Löwdin's projections, S1's p orbital along the axis of Vzz holds 1.58 electrons, and the two across it 1.57 each on average; S2's p orbital along the axis of Vzz holds 1.61 electrons, and the two across it 1.60 each on average. These counts move charge from anions to cations, so they compare only between sites with like neighbours, and to about 0.03 electron. In our tests an imbalance of under 0.2 electron followed the gradient poorly.", "At Y1, Y2, Ge and Se, a coarser mesh of k-points may change the gradient by up to a quarter, or by 0.04 × 10²¹ V/m² where it is small.", "Where the asymmetry is near 1, Vzz's sign and axis say little."]}, "run_times": {"this_property": ["r²SCAN single point with electric field gradients, 2 runs (8 atoms): 16 s (1,008 k-points) and 36 s (2,000 k-points) on 16 vCPUs (AMD EPYC).", "r²SCAN single point (8 atoms, 432 k-points): 12 s on 16 vCPUs (AMD EPYC).", "Together these used 17 vCPU-minutes."]}}